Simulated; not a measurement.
{"material": "amorphous SiO₂/largely crystalline HfO₂ with an oxide layer of Sr, at 3.6×10¹⁴ cations/cm²", "family": "thinner and thicker dipole layers between amorphous silica and largely crystalline hafnia", "design": {"dopant": "Sr", "codopant": null, "share": 50, "cations": 4}, "added_cations_1e14_per_cm2": {"Sr": 3.63}, "method": "Learned potentials made this structure. NEP89 quenched the two films, and PET-MAD relaxed them, and then, with every mass set to 25 u, melted the middle of the stack at 5000 K, held it at 3200 K for 4.5 ps, cooled it to 1400 K in 9 ps and then to 100 K, and relaxed it. r²SCAN at 500 eV (PAW, Γ point, dipole correction) then relaxed it for up to 12 steps, towards 0.12 eV/Å. Atoms tagged 0 stayed where the potentials put them, and those tagged 2 moved as one body. The undoped stacks' and crystalline oxides' values were calculated beforehand in the DFT code, with the same PAW files. A threshold shift is the vacuum step of a blank, which is the same stack with a layer of HfO₂, less this stack's. The blank's layer has as many cations as this one. What HSE06 adds to the blank is taken from a blank with eight. No cell was tested for whether bonds still join the silica to the hafnia.", "check_against_measurements": "At this dose the method failed its check. With La, Al and Y, mean shifts from the blank were 0.165 V off, where predicting no shift gives 0.166, though the three came out in the measured order. From the stack with no layer, which wasn't the check's zero, they were 0.05 V off. The measured values were interpolated or scaled from other doses, and the other elements and quantities are unchecked at this one. Measured with Sr alone, in other stacks: the most negative of five caps of unknown dose (Kirsch et al., Applied Physics Letters, 2008), whose shifts were 0.25 to 0.6 V in size (Sivasubramani et al., VLSI Symposium 2007).", "limits": "There is no silicon channel, gate metal or fixed charge, and the layer was put at the interface by hand. The potentials have no explicit long-range electrostatics. PET-MAD's energies favour large dipoles more than r²SCAN's do, so it probably exaggerates differences between layers. The slab's free faces can set its gap. The melt's height is fixed by an assumed volume for each oxide, which the added thickness mostly repeats.", "note": "This is one small glass. Its step scatters from glass to glass by 0.6 to 1.2 V, depending on the layer, so only the mean of many is a prediction. A state's shares are as the DFT code divides it among the atoms, and another division would give other shares.", "zero_of_the_shifts": "The blank only adds HfO₂ to HfO₂, which should shift nothing, yet its vacuum step lies 0.21 ± 0.05 V from that of the stack with no layer, for an unknown cause. So the zero of these shifts is unsure by about that much, and those from the blank were mostly more negative than the measured ones.", "threshold_shift_of_all_cells_V": {"mean": -0.639, "standard_error": 0.076, "cells": 128, "mean_from_the_stack_with_no_layer": -0.425}, "r2SCAN": {"vacuum_step_hafnia_less_silica_eV": -0.801, "slab_gap_eV": 4.232, "highest_filled_state_shares": {"O": 0.95, "Si": 0.0, "Hf": 0.04, "Sr": 0.01}, "lowest_empty_state_shares": {"O": 0.44, "Si": 0.01, "Hf": 0.52, "Sr": 0.02}, "threshold_shift_V": -0.421, "largest_force_left_eV_per_angstrom": 0.1, "dopants": {"Sr": {"effective_coordination_number": 5.52, "oxygen_bond_angstrom": 2.556, "share_of_its_oxygens_on_Si": 0.5, "share_of_its_oxygens_on_Hf": 0.8}}, "Si_O_Si_bridges": 43, "oxygens_on_one_Si": 10, "O_O_bonds": 0}, "structure_from_the_learned_potentials": {"cell_angstrom": [10.5, 10.5, 28.0], "elements": "O O Si O Si O Si O O O O Si O Si O O Si O O O O O O Si O O O O Si O O O Si Si Si O O Si O O Si O Si O O Si Si O O Si O Si Si O Si Si O O O O O O O O O O O Si O O Si Si Hf O O Hf O Hf Hf O O O O O O Hf O Hf O O O O O Hf Hf O Hf Hf O O Hf Hf O O Hf Hf Hf O O Hf O Hf O O O O O O Hf Hf O O O Hf O Hf O O O O O O O O O O O O Hf O O O Hf Hf O O Sr O Sr Sr Sr O", "tags": "11100011000100101010111111001111011110100100110001010000101110011011010122222211221222221121222212211121121121211122221212121121112111112112112111111111", "positions_angstrom": [[7.209, 2.822, 10.379], [3.312, 5.583, 9.998], [0.292, 5.586, 12.27], [10.055, 2.446, 9.053], [4.059, 4.326, 6.103], [10.076, 6.903, 7.895], [2.534, 6.82, 10.722], [8.015, 1.409, 12.453], [9.13, 8.247, 6.016], [6.52, 6.773, 7.858], [8.006, 0.011, 5.948], [4.578, 9.205, 10.856], [5.602, 4.932, 6.037], [1.937, 6.441, 5.795], [1.289, 7.342, 9.821], [5.473, 0.71, 6.686], [6.456, 5.543, 12.018], [7.048, 4.171, 8.09], [7.332, 6.909, 12.413], [9.766, 10.467, 7.801], [8.939, 0.354, 10.225], [5.572, 8.318, 9.934], [4.182, 0.175, 10.164], [3.143, 1.317, 9.581], [6.63, 5.353, 10.409], [9.79, 6.753, 11.747], [3.003, 5.303, 5.257], [2.064, 6.485, 7.42], [9.028, 0.279, 11.818], [7.106, 4.085, 12.625], [1.273, 4.289, 8.962], [5.01, 5.843, 12.534], [3.913, 1.186, 6.53], [8.485, 7.694, 11.521], [7.494, 4.239, 9.618], [5.124, 9.6, 12.329], [1.837, 6.173, 12.055], [9.46, 9.825, 6.311], [9.044, 4.71, 9.58], [7.665, 1.368, 8.143], [1.809, 9.397, 6.053], [8.071, 7.778, 9.939], [6.841, 5.403, 7.035], [6.835, 9.361, 8.062], [8.685, 9.201, 12.158], [10.423, 3.878, 9.75], [6.793, 7.977, 8.917], [0.389, 10.054, 5.527], [3.007, 0.001, 5.82], [1.587, 0.829, 11.927], [3.948, 2.685, 5.811], [2.907, 4.309, 9.057], [1.074, 7.456, 8.256], [0.328, 6.162, 5.49], [9.141, 1.09, 8.817], [9.542, 6.713, 6.368], [2.53, 2.024, 12.499], [3.537, 4.511, 7.584], [3.433, 2.94, 9.82], [5.51, 2.046, 12.538], [0.224, 5.241, 13.825], [3.166, 1.264, 7.975], [1.465, 8.93, 7.615], [0.008, 0.708, 12.321], [3.375, 8.127, 11.036], [2.218, 7.992, 5.291], [2.387, 10.108, 12.618], [6.92, 2.535, 11.955], [8.254, 5.712, 6.255], [1.715, 0.933, 10.278], [6.946, 0.243, 7.192], [2.807, 2.633, 15.774], [9.812, 8.828, 22.306], [2.808, 2.33, 20.737], [8.057, 4.734, 22.732], [8.06, 0.92, 21.217], [9.806, 2.333, 20.734], [4.559, 0.92, 21.22], [4.468, 5.301, 17.096], [7.918, 1.052, 19.075], [2.808, 7.578, 20.72], [1.06, 9.972, 22.738], [6.501, 9.652, 15.83], [8.063, 9.977, 22.738], [9.81, 5.051, 20.918], [6.31, 8.829, 22.31], [6.308, 10.305, 20.928], [1.062, 6.166, 21.2], [8.604, 4.087, 15.666], [0.216, 3.511, 17.486], [4.556, 9.976, 22.743], [1.446, 3.081, 15.054], [9.815, 7.579, 20.718], [2.81, 3.584, 22.318], [6.309, 3.587, 22.314], [8.058, 2.291, 22.689], [2.98, 2.451, 18.666], [9.808, 3.585, 22.316], [9.811, 10.305, 20.922], [9.755, 6.105, 16.899], [4.732, 10.422, 16.81], [7.912, 5.089, 17.334], [4.561, 2.289, 22.694], [8.152, 3.55, 18.622], [6.444, 7.694, 18.619], [1.06, 0.919, 21.216], [9.776, 2.135, 18.51], [6.198, 4.037, 17.126], [1.06, 7.53, 22.676], [9.94, 7.331, 18.54], [1.06, 4.728, 22.734], [0.011, 4.49, 15.751], [0.233, 4.198, 11.346], [4.496, 1.198, 18.984], [6.31, 5.052, 20.912], [8.063, 7.536, 22.671], [6.305, 2.331, 20.733], [2.812, 5.049, 20.92], [2.636, 7.625, 18.485], [8.06, 6.169, 21.198], [2.872, 6.51, 16.926], [4.561, 4.733, 22.734], [1.124, 1.391, 19.072], [2.81, 8.827, 22.308], [4.512, 3.786, 18.936], [7.707, 10.367, 17.304], [1.056, 2.286, 22.691], [4.598, 6.709, 18.964], [3.994, 2.341, 14.717], [6.408, 6.554, 16.962], [6.312, 7.582, 20.719], [0.812, 8.621, 18.052], [2.868, 1.334, 16.8], [3.067, 3.734, 16.948], [9.506, 0.783, 16.977], [6.234, 1.448, 16.974], [4.563, 7.535, 22.671], [1.089, 6.307, 19.151], [6.237, 2.63, 18.638], [2.81, 10.303, 20.924], [5.928, 9.534, 18.284], [3.333, 9.241, 17.553], [4.56, 6.168, 21.199], [4.028, 0.653, 13.264], [4.683, 5.18, 15.17], [8.049, 6.301, 19.078], [1.202, 10.161, 16.401], [8.365, 8.627, 18.061], [3.272, 4.321, 13.192], [6.332, 3.177, 14.94], [5.452, 7.825, 14.293], [4.012, 10.074, 14.928]]}, "structure_after_r2SCAN": {"cell_angstrom": [10.5, 10.5, 28.0], "elements": "O O Si O Si O Si O O O O Si O Si O O Si O O O O O O Si O O O O Si O O O Si Si Si O O Si O O Si O Si O O Si Si O O Si O Si Si O Si Si O O O O O O O O O O O Si O O Si Si Hf O O Hf O Hf Hf O O O O O O Hf O Hf O O O O O Hf Hf O Hf Hf O O Hf Hf O O Hf Hf Hf O O Hf O Hf O O O O O O Hf Hf O O O Hf O Hf O O O O O O O O O O O O Hf O O O Hf Hf O O Sr O Sr Sr Sr O", "tags": "11100011000100101010111111001111011110100100110001010000101110011011010122222211221222221121222212211121121121211122221212121121112111112112112111111111", "positions_angstrom": [[7.262, 2.813, 10.369], [3.328, 5.574, 9.991], [0.294, 5.558, 12.273], [10.055, 2.446, 9.053], [4.059, 4.326, 6.103], [10.076, 6.903, 7.895], [2.541, 6.798, 10.725], [8.055, 1.397, 12.449], [9.13, 8.247, 6.016], [6.52, 6.773, 7.858], [8.006, 0.011, 5.948], [4.583, 9.176, 10.846], [5.602, 4.932, 6.037], [1.937, 6.441, 5.795], [1.306, 7.336, 9.817], [5.473, 0.71, 6.686], [6.476, 5.516, 12.019], [7.048, 4.171, 8.09], [7.356, 6.88, 12.415], [9.766, 10.467, 7.801], [8.948, 0.339, 10.216], [5.556, 8.292, 9.91], [4.192, 0.151, 10.153], [3.163, 1.307, 9.582], [6.649, 5.339, 10.41], [9.805, 6.734, 11.738], [3.003, 5.303, 5.257], [2.064, 6.485, 7.42], [9.056, 0.259, 11.807], [7.122, 4.059, 12.619], [1.295, 4.269, 8.977], [5.026, 5.816, 12.526], [3.913, 1.186, 6.53], [8.499, 7.674, 11.52], [7.518, 4.238, 9.612], [5.162, 9.572, 12.302], [1.841, 6.133, 12.048], [9.46, 9.825, 6.311], [9.065, 4.718, 9.551], [7.665, 1.368, 8.143], [1.809, 9.397, 6.053], [8.068, 7.777, 9.943], [6.841, 5.403, 7.035], [6.835, 9.361, 8.062], [8.714, 9.183, 12.154], [10.432, 3.872, 9.75], [6.793, 7.977, 8.917], [0.389, 10.054, 5.527], [3.007, 0.001, 5.82], [1.614, 0.807, 11.909], [3.948, 2.685, 5.811], [2.927, 4.294, 9.063], [1.074, 7.456, 8.256], [0.328, 6.162, 5.49], [9.141, 1.09, 8.817], [9.542, 6.713, 6.368], [2.562, 1.996, 12.472], [3.537, 4.511, 7.584], [3.47, 2.928, 9.815], [5.544, 2.003, 12.5], [0.221, 5.207, 13.827], [3.166, 1.264, 7.975], [1.465, 8.93, 7.615], [0.037, 0.68, 12.3], [3.387, 8.095, 11.055], [2.218, 7.992, 5.291], [2.412, 10.079, 12.589], [6.955, 2.514, 11.938], [8.254, 5.712, 6.255], [1.732, 0.922, 10.261], [6.946, 0.243, 7.192], [2.823, 2.521, 15.749], [9.829, 8.648, 22.276], [2.826, 2.15, 20.707], [8.075, 4.554, 22.703], [8.078, 0.74, 21.188], [9.824, 2.152, 20.704], [4.577, 0.74, 21.191], [4.5, 5.158, 17.083], [7.934, 0.883, 19.044], [2.826, 7.398, 20.691], [1.078, 9.792, 22.708], [6.518, 9.48, 15.814], [8.081, 9.796, 22.709], [9.828, 4.871, 20.888], [6.328, 8.649, 22.28], [6.326, 10.125, 20.899], [1.079, 5.986, 21.171], [8.612, 3.93, 15.629], [0.236, 3.332, 17.441], [4.574, 9.796, 22.714], [1.478, 2.99, 15.011], [9.833, 7.398, 20.688], [2.828, 3.404, 22.289], [6.327, 3.407, 22.284], [8.075, 2.11, 22.66], [2.991, 2.295, 18.641], [9.826, 3.405, 22.286], [9.829, 10.125, 20.892], [9.774, 5.932, 16.884], [4.742, 10.279, 16.809], [7.928, 4.927, 17.317], [4.579, 2.108, 22.664], [8.173, 3.383, 18.59], [6.471, 7.535, 18.597], [1.078, 0.739, 21.186], [9.79, 1.971, 18.48], [6.213, 3.877, 17.119], [1.077, 7.35, 22.647], [9.96, 7.163, 18.523], [1.078, 4.548, 22.704], [0.008, 4.352, 15.721], [0.218, 4.175, 11.349], [4.498, 1.025, 18.93], [6.328, 4.872, 20.883], [8.08, 7.356, 22.642], [6.323, 2.151, 20.704], [2.829, 4.869, 20.89], [2.652, 7.463, 18.455], [8.078, 5.989, 21.169], [2.899, 6.367, 16.888], [4.579, 4.553, 22.705], [1.139, 1.213, 19.036], [2.827, 8.647, 22.279], [4.532, 3.609, 18.933], [7.724, 10.196, 17.281], [1.073, 2.105, 22.661], [4.617, 6.534, 18.928], [4.016, 2.246, 14.694], [6.436, 6.401, 16.939], [6.329, 7.402, 20.69], [0.828, 8.444, 18.022], [2.877, 1.205, 16.754], [3.096, 3.601, 16.93], [9.511, 0.625, 16.946], [6.255, 1.292, 16.946], [4.581, 7.355, 22.642], [1.111, 6.137, 19.118], [6.254, 2.463, 18.617], [2.827, 10.123, 20.895], [5.945, 9.369, 18.256], [3.338, 9.086, 17.515], [4.578, 5.988, 21.17], [4.056, 0.596, 13.25], [4.733, 5.044, 15.154], [8.066, 6.127, 19.049], [1.198, 10.039, 16.416], [8.38, 8.463, 18.053], [3.302, 4.272, 13.197], [6.362, 3.041, 14.927], [5.461, 7.751, 14.294], [4.061, 9.994, 14.891]]}, "run_times": ["melt and quench of 2 cells with the learned potential PET-MAD, 64 runs (152 atoms): 2,214 to 6,472 s each on 4 vCPUs (AMD EPYC, Intel Xeon).", "r²SCAN relaxation, 128 runs (152 atoms): 79 to 532 s each on 16 vCPUs (AMD EPYC, Intel Xeon).", "HSE06 single point, 4 runs (152 atoms): 392 to 471 s each on 16 vCPUs (AMD EPYC)."]}